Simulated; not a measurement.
{"formula": "CuInTe2", "space_group": "R3m", "property": "electric field gradients and quadrupole couplings", "method": {"name": "r²SCAN+rVV10", "program": "dft", "known_error": "In our tests on 74 crystals, 83 quadrupole couplings of various elements lay typically 10% from the measured ones, and within 25% four times in five, though small ones can be far off."}, "notes": ["The gradients are for atoms at rest. Vzz is the tensor's principal value of largest size. A coupling is the size of eQVzz/h, for the isotope's tabulated quadrupole moment Q (Stone, IAEA, INDC(NDS)-0833, 2021). A site's number counts its element's sites in the structure's order.", "Spin–orbit coupling is left out, which can move the gradients at and beside In and Te. In our tests it moved some heavy elements' by next to nothing, and Bi's in Bi₂Se₃ by over half.", "The remaining notes are on the crystal's structure and ground state.", "r²SCAN+rVV10 puts Cu's and Ag's filled d levels too high, so such a compound's gap is typically 0.6 to 1.1 eV too narrow, and can close."], "caution": "Some of these results are doubtful; see the notes after them.", "structure": {"cell": {"a": 4.368, "c": 21.603}, "sites": [["Cu", "3a", 0, 0, 0], ["In", "3a", 0, 0, 0.4813], ["Te", "3a", 0, 0, 0.3551], ["Te", "3a", 0, 0, 0.8771]], "relaxed_in": "r²SCAN+rVV10", "starting_structure": "a calculated one from the Materials Project"}, "values": {"sites": {"Cu": {"Vzz_1e21_V_per_m2": 6.01, "asymmetry": 0.0, "Vzz_axis": "along c (towards a neighbouring Te)", "isotope": "63Cu", "quadrupole_coupling_size_MHz": 32.0, "highest_NQR_line_MHz": 16.0}, "In": {"Vzz_1e21_V_per_m2": -10.0, "asymmetry": 0.0, "isotope": "115In", "quadrupole_coupling_size_MHz": 187, "highest_NQR_line_MHz": 31.1}, "Te1": {"Vzz_1e21_V_per_m2": 37.5, "asymmetry": 0.0}, "Te2": {"Vzz_1e21_V_per_m2": -7.3, "asymmetry": 0.0}}}, "ground_state": {"method": "r²SCAN+rVV10", "program": "dft", "energy_above_hull_meV_per_atom": 50, "magnetic_order": "none"}, "notes_on_the_results": {"notes": ["By Löwdin's projections, Cu's d orbitals hold 9.83 electrons, and dxy + dx²−y² − (dxz + dyz)/2 − dz² is +0.03, with z along the axis of Vzz. These counts move charge from anions to cations, so they compare only between sites with like neighbours, and to about 0.03 electron. A positive imbalance makes Vzz more positive, but uneven p orbitals, which aren't counted, often outweigh it.", "At In, Te1 and Te2, a coarser mesh of k-points may change the gradient by up to a quarter, or by 0.04 × 10²¹ V/m² where it is small.", "The remaining notes are on the crystal's structure and ground state.", "The crystal lies 50 meV per atom above another structure of this formula, a measured one (COD 1542207) in space group I-42d."]}, "run_times": {"this_property": ["r²SCAN+rVV10 single point with electric field gradients, 2 runs (4 atoms): 15 s (4,000 k-points) and 29 s (8,788 k-points) on 16 vCPUs (AMD EPYC).", "r²SCAN+rVV10 single point (4 atoms, 2,025 k-points): 44 s on 4 vCPUs (AMD EPYC).", "Together these used 15 vCPU-minutes."]}}